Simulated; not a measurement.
{"formula": "AgGa5S8", "space_group": "P-42m", "property": "infrared spectrum", "method": {"name": "r²SCAN, from the harmonic vibrations at Γ and the Born charges", "program": "dft", "known_error": "In our tests of r²SCAN on 200 measured infrared and Raman lines of 41 crystals, half of the frequencies were within 1.6% and nine in ten within 7%, soft ones worst, but no intensity was compared with a measurement."}, "notes": ["By symmetry, the optical modes are 5A1 + 3B1, seen in Raman spectra alone; 6B2 + 11E, seen in both Raman and infrared spectra; and 3A2, seen in neither.", "Only a few kinds of bond are examined in naming a mode's motion, so it may also stretch others.", "The lines are at their harmonic, transverse frequencies. Stability away from Γ wasn't calculated. Intensities are areas, averaged over directions and for a mole of the formula as it's written. A relative one has the largest as 100, and is null where symmetry forbids the line. Brackets give the direction of the field that is absorbed. Only the main shares of the kinetic energy are given.", "The remaining notes are on the crystal's structure and ground state.", "r²SCAN puts Cu's and Ag's filled d levels too high, so such a compound's gap is typically 0.6 to 1.1 eV too narrow, and can close."], "caution": "Some of these results are doubtful; see the notes after them.", "values": {"infrared_active_lines": 17, "strongest_line_cm-1": 296, "its_intensity_km_per_mol": 906, "total_intensity_km_per_mol": 4112, "highest_polar_longitudinal_frequency_cm-1": 396, "lines": [{"frequency_cm-1": 47, "symmetry": "E (⊥ c)", "relative_intensity": 0, "raman_active": true, "kinetic_energy": "Ag 66%, Ga 19%, S 16%"}, {"frequency_cm-1": 70, "symmetry": "E (⊥ c)", "relative_intensity": 1, "raman_active": true, "kinetic_energy": "Ga 71%, S 22%"}, {"frequency_cm-1": 84, "symmetry": "B2 (∥ c)", "relative_intensity": 2, "raman_active": true, "kinetic_energy": "Ag 71%, S 20%"}, {"frequency_cm-1": 101, "symmetry": "A1", "relative_intensity": null, "raman_active": true, "kinetic_energy": "Ga 56%, S 44%"}, {"frequency_cm-1": 103, "symmetry": "A2", "relative_intensity": null, "raman_active": false, "kinetic_energy": "Ga 81%, S 19%"}, {"frequency_cm-1": 108, "symmetry": "E (⊥ c)", "relative_intensity": 4, "raman_active": true, "kinetic_energy": "Ga 75%, S 25%"}, {"frequency_cm-1": 112, "symmetry": "B1", "relative_intensity": null, "raman_active": true, "kinetic_energy": "Ga 84%, S 16%"}, {"frequency_cm-1": 136, "symmetry": "E (⊥ c)", "relative_intensity": 5, "raman_active": true, "kinetic_energy": "S 66%, Ga 31%"}, {"frequency_cm-1": 147, "symmetry": "E (⊥ c)", "relative_intensity": 6, "raman_active": true, "kinetic_energy": "Ga 63%, S 37%"}, {"frequency_cm-1": 164, "symmetry": "B2 (∥ c)", "relative_intensity": 8, "raman_active": true, "kinetic_energy": "Ga 67%, S 32%"}, {"frequency_cm-1": 193, "symmetry": "E (⊥ c)", "relative_intensity": 32, "raman_active": true, "kinetic_energy": "S 53%, Ga 38%"}, {"frequency_cm-1": 212, "symmetry": "A1", "relative_intensity": null, "raman_active": true, "kinetic_energy": "S 99%"}, {"frequency_cm-1": 221, "symmetry": "B2 (∥ c)", "relative_intensity": 0, "raman_active": true, "kinetic_energy": "S 88%"}, {"frequency_cm-1": 274, "symmetry": "E (⊥ c)", "relative_intensity": 18, "raman_active": true, "kinetic_energy": "S 66%, Ga 34%", "motion": "stretches Ga–S"}, {"frequency_cm-1": 278, "symmetry": "B2 (∥ c)", "relative_intensity": 6, "raman_active": true, "kinetic_energy": "S 82%"}, {"frequency_cm-1": 281, "symmetry": "A1", "relative_intensity": null, "raman_active": true, "kinetic_energy": "S 95%"}, {"frequency_cm-1": 296, "symmetry": "E (⊥ c)", "relative_intensity": 100, "raman_active": true, "kinetic_energy": "S 70%, Ga 30%", "motion": "stretches Ga–S"}, {"frequency_cm-1": 304, "symmetry": "A2", "relative_intensity": null, "raman_active": false, "kinetic_energy": "S 92%", "motion": "stretches Ga–S"}, {"frequency_cm-1": 335, "symmetry": "B1", "relative_intensity": null, "raman_active": true, "kinetic_energy": "S 96%", "motion": "stretches Ga–S"}, {"frequency_cm-1": 336, "symmetry": "E (⊥ c)", "relative_intensity": 9, "raman_active": true, "kinetic_energy": "S 63%, Ga 37%", "motion": "stretches Ga–S"}, {"frequency_cm-1": 340, "symmetry": "E (⊥ c)", "relative_intensity": 81, "raman_active": true, "kinetic_energy": "S 73%, Ga 27%", "motion": "stretches Ga–S"}, {"frequency_cm-1": 344, "symmetry": "A1", "relative_intensity": null, "raman_active": true, "kinetic_energy": "S 98%", "motion": "stretches Ga–S"}, {"frequency_cm-1": 356, "symmetry": "B2 (∥ c)", "relative_intensity": 62, "raman_active": true, "kinetic_energy": "S 61%, Ga 39%", "motion": "stretches Ga–S"}, {"frequency_cm-1": 357, "symmetry": "B2 (∥ c)", "relative_intensity": 37, "raman_active": true, "kinetic_energy": "S 81%, Ga 19%", "motion": "stretches Ga–S"}, {"frequency_cm-1": 364, "symmetry": "E (⊥ c)", "relative_intensity": 81, "raman_active": true, "kinetic_energy": "S 73%, Ga 27%", "motion": "stretches Ga–S"}, {"frequency_cm-1": 372, "symmetry": "A2", "relative_intensity": null, "raman_active": false, "kinetic_energy": "S 89%", "motion": "stretches Ga–S"}, {"frequency_cm-1": 377, "symmetry": "B1", "relative_intensity": null, "raman_active": true, "kinetic_energy": "S 88%", "motion": "stretches Ga–S"}, {"frequency_cm-1": 392, "symmetry": "A1", "relative_intensity": null, "raman_active": true, "kinetic_energy": "S 65%, Ga 35%", "motion": "stretches Ga–S"}]}, "structure": {"cell": {"a": 5.202, "c": 11.288}, "sites": [["Ag", "1a", 0, 0, 0], ["Ga", "1b", 0.5, 0.5, 0.5], ["Ga", "4m", 0, 0.5, 0.2602], ["S", "4n", 0.2391, 0.2391, 0.3892], ["S", "4n", 0.2624, 0.2624, 0.854]], "relaxed_in": "r²SCAN", "starting_structure": "a calculated one, made by putting other elements into a structure from the Materials Project or the Crystallography Open Database and relaxing it with the learned potential PET-OMat"}, "ground_state": {"method": "r²SCAN", "program": "dft", "energy_above_hull_meV_per_atom": 6, "magnetic_order": "none"}, "notes_on_the_results": {"notes": ["The second strongest line, at 364 cm⁻¹, is 81% as strong as the strongest, so a small error could make them change places.", "The Born charges, as means over directions and each element's atoms, are 1.01 for Ag, 2.62 for Ga and −1.77 for S. A line's dipole needn't follow from the mean Born charges, since their principal values run from 0.81 to 1.42 for Ag, from 2.08 to 3.01 for Ga and from −2.52 to −0.98 for S."]}, "run_times": {"this_property": ["r²SCAN DFPT Γ-point phonons, permittivity and Born charges with their ground state (14 atoms, 75 k-points, further k-points of its own for the field's response): 77 s on 16 vCPUs (AMD EPYC)."]}}